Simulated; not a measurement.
{"formula": "Zr2Ni", "space_group": "I4/mcm", "property": "relaxed structure and ground state", "method": {"name": "r²SCAN", "program": "dft", "in_general": "The crystal is relaxed with density functional theory in a plane-wave PAW code, using r²SCAN, a meta-GGA functional, with spin. DFT starts from a learned potential's guess (PET-MAD or PET-OMat) where that lies near the starting structure, and from the starting structure too where the guess goes far. A few collinear magnetic orders are tried wherever a moment survives, and the relaxation keeps the starting symmetry unless such an order lowers it. All this is at 0 K, for perfectly ordered crystals, without zero-point energy, spin–orbit coupling, a Hubbard U or long-range dispersion forces."}, "structure": {"cell": {"a": 6.472, "c": 5.245}, "sites": [["Zr", "8h", 0.1644, 0.6644, 0], ["Ni", "4a", 0, 0, 0.25]], "relaxed_in": "r²SCAN", "starting_structure": "a measured one from the Crystallography Open Database", "before_relaxation": {"space_group": "I4/mcm", "cell": {"a": 6.487, "c": 5.266}, "sites": [["Zr", "8h", 0.1641, 0.6641, 0], ["Ni", "4a", 0, 0, 0.25]]}}, "values": {"volume_Å3_per_atom": 18.31, "density_g_per_cm3": 7.29, "formation_energy_eV_per_atom": -0.305, "cohesive_energy_eV_per_atom": 5.65, "band_gap_eV": 0.0, "magnetic_order": "none"}, "measured": ["Measured at an unlisted temperature: a = 6.487 Å and c = 5.266 Å (Zeitschrift für Physikalische Chemie (Frankfurt Am Main) 163, 219, 1989; COD 1539772). The relaxed volume is 0.9% smaller. In the measured cell, the relaxed fractional coordinates put every atom within 0.01 Å of its measured place."], "notes_on_the_results": {"notes": ["Relaxed Zr₂Ni: space group I4/mcm, 6 atoms in the primitive cell, 18.31 Å³ per atom, 7.29 g/cm³", "Neighbours: Zr has 4 Ni at 2.75 Å and 11 Zr at 3.01 to 3.42 Å. Ni has 2 Ni at 2.62 Å and 8 Zr at 2.75 Å.", "Formation energy: −0.305 eV per atom, from ω-Zr (space group P6/mmm, lower in r²SCAN than its usual form) and ferromagnetic fcc Ni (space group Fm-3m).", "Cohesive energy: 5.65 eV per atom, from free atoms. The elements' own are Zr 5.69, Ni 4.65. The calculated values leave out spin–orbit coupling.", "Magnetism: no moments. No lower state came from starting with parallel or opposed spins.", "Band gap (r²SCAN): none, so it is a metal. The density of states at the Fermi level, averaged over about 0.1 eV, is 0.94 per eV per atom."]}, "run_times": {"this_calculation": ["r²SCAN single point, 17 runs: from 6 s (6 atoms, 320 k-points, light settings) to 3.2 min (6 atoms, 7×7×7 k-mesh, spin-polarised, light settings) on 4 vCPUs, summing to 23 min.", "r²SCAN relaxation (6 atoms, 7×7×7 k-mesh, 6 steps): 63 s on 4 vCPUs (Intel Xeon).", "r²SCAN single point with band energies (6 atoms, 8×8×8 k-mesh, bands at 216 k-points): 27 s on 4 vCPUs (AMD EPYC).", "Together these used 98 vCPU-minutes."]}}